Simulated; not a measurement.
{"material": "amorphous Si₀.₈Sc₀.₂O₁.₆₃N₀.₁₈ on monolayer WS₂", "family": "amorphous insulators on monolayer channels", "design": {"channel": "WS2", "host": "Si", "guest": "Sc", "share": 0.2, "nitrogen": 0.1}, "what": "one periodic stack of amorphous Si₀.₈Sc₀.₂O₁.₆₃N₀.₁₈ and monolayer WS₂, with two interfaces", "formula": "Sc9W12H8N9O76S24Si36", "method": "A stack is periodic, with one perfect trigonal prismatic sheet of 12 formula units between the two faces of a film of the insulator. The film was melted and quenched alone by the learned potential PET-MAD, with every mass set to 25 u, and four hydrogens on each face, which extra anions balance (two H₂O in an oxide). Restraints kept it within 21 Å, the anions apart, and each hydrogen on an anion near its face. That potential, with D3's dispersion, laid the sheet on the film and set the stack's height. Then r²SCAN+rVV10 relaxed its atoms for up to about eight steps at Γ, and r²SCAN at one other k-point lined up the sheet and the film's middle by the potentials at their atoms. The insulator's edges are medians over 6 cells of the glass alone, which PET-MAD quenched and r²SCAN relaxed. They are from PBE0 with 1/ε∞ of exact exchange, in one snapshot of PET-MAD's zero-point and 300 K vibrations. The sheet is cut from the 2H crystal, as r²SCAN+rVV10 relaxes that. Its edges are the free sheet's in HSE06, each moved as spin–orbit coupling moves r²SCAN's. The code is our DFT code, but for the crystal, the spin–orbit shifts and the glass's ε∞, which are VASP's.", "check_against_measurements": {"summary": "This method failed its check, against 20 barriers for holes by photoemission on MoS₂ and WS₂ of one or more layers. A change of insulator was 1.31 eV off (root mean square), where 0.5 was allowed and predicting no change gives 1.28. The values were 1.0 eV off, and the worst, one each of TiO₂ and ZnO, 2.5 eV. Three changes of channel on silica were 0.95 eV off, against 0.57. Six conduction edges by internal photoemission were from 0.4 eV too low to 1.4 eV too high. These figures are from before hydrogen was tethered to the anions in the melt. The channel's gap, which the barrier for electrons subtracts, is unchecked, as are the density, the permittivity and the bonds.", "properties": {}}, "caveats": ["The barriers rest on the dipoles of the film's faces, which the potential and the assumed amount of hydrogen set, and the standard errors leave that out. The potential feels no long-range field, and nothing keeps a film unpolarised. So a stack's barriers are for the film's middle, between faces whose own can differ by 2 eV. An insulator that is grown on a sheet may meet it quite differently, and its screening of the sheet's gap isn't included.", "A stack has a gap if r²SCAN gives it over 0.3 eV at its one k-point. The others are averaged in, and the mean is unsound if they are the majority.", "By our own rule, a cell is partly crystallised if its cations' strongest Bragg peak is over half a perfect crystal's. Glassy ones have 0.15 to 0.4 of it, and some lie between.", "The hybrid's gaps of these glasses can miss those of real films by about 2 eV either way. Silica's is 9.9 eV against a measured 8.9 (Afanas'ev and Stesmans, 2000).", "The quick quench leaves defects in some films, such as molecules of water, or silicon with under four anions."], "against_photoemission": "This very pair wasn't compared. In the check's SiO₂ on monolayer WS₂, the barrier for holes is 0.97 eV above one group's measured value. In the check's SiO₂ on multilayer WS₂, the insulator's conduction edge over the channel's valence edge is 0.59 eV above one group's measured value, and the barrier for holes is 0.85 eV above one group's measured value. Nitrogen moves the valence edge, and this design may miss by another amount.", "this_stack": {"electron_barrier_ev": 1.94, "hole_barrier_ev": 3.386, "r2scan_gap_at_one_k_point_ev": 2.507}, "mean_of_all_stacks": {"electron_barrier_ev": 2.322, "hole_barrier_ev": 3.002, "percent_with_a_gap": 93.75}, "partly_crystallised": false, "strongest_bragg_peak_of_the_cations": 0.203, "closest_pair_across_without_hydrogen": {"atoms": "S–O", "angstrom": 3.09}, "hydrogens_on_no_anion": 0, "oxygens_with_two_or_more_hydrogens": 0, "silicons_with_under_four_anions": 0, "quench_ps": 14.7, "structure_from_learned_potential": {"lattice_angstrom": [[10.97, 0.0, 0.0], [-5.485, 9.5, 0.0], [0.0, 0.0, 27.598]], "sites_fractional": [["W", 0.1558, 0.6655, 0.05], ["S", 0.8226, 0.332, 0.9931], ["S", 0.8225, 0.3326, 0.1064], ["W", 0.3233, 0.9991, 0.0502], ["S", 0.9892, 0.6655, 0.9933], ["S", 0.9885, 0.6645, 0.1062], ["W", 0.1558, 0.165, 0.0506], ["S", 0.8239, 0.8335, 0.9944], ["S", 0.8226, 0.8318, 0.1067], ["W", 0.3226, 0.4987, 0.0501], ["S", 0.9898, 0.1654, 0.9937], ["S", 0.9893, 0.1662, 0.107], ["W", 0.4897, 0.8328, 0.0503], ["S", 0.1564, 0.4989, 0.9935], ["S", 0.1558, 0.4993, 0.1065], ["W", 0.488, 0.3305, 0.0501], ["S", 0.1565, 0.9992, 0.9937], ["S", 0.1564, 0.9985, 0.1069], ["W", 0.6557, 0.6662, 0.05], ["S", 0.3219, 0.3313, 0.994], ["S", 0.3231, 0.3327, 0.1069], ["W", 0.8227, 0.9996, 0.0504], ["S", 0.4893, 0.6659, 0.9938], ["S", 0.4894, 0.6655, 0.1067], ["W", 0.6561, 0.1652, 0.0499], ["S", 0.323, 0.8322, 0.9935], ["S", 0.322, 0.8318, 0.1067], ["W", 0.8229, 0.4982, 0.0497], ["S", 0.4895, 0.1655, 0.9932], ["S", 0.49, 0.166, 0.1067], ["W", 0.9902, 0.8322, 0.0503], ["S", 0.6549, 0.4978, 0.9939], ["S", 0.6553, 0.4991, 0.1056], ["W", 0.9889, 0.3318, 0.05], ["S", 0.6564, 0.9985, 0.9935], ["S", 0.656, 0.9994, 0.1069], ["O", 0.0005, 0.0662, 0.7798], ["Si", 0.3771, 0.246, 0.8107], ["O", 0.8093, 0.3327, 0.8051], ["O", 0.6323, 0.5723, 0.4412], ["Sc", 0.3374, 0.8822, 0.4747], ["O", 0.7985, 0.7967, 0.5768], ["Si", 0.8637, 0.399, 0.7516], ["Si", 0.6452, 0.91, 0.3466], ["N", 0.1088, 0.1284, 0.3126], ["O", 0.6221, 0.144, 0.8687], ["O", 0.1951, 0.696, 0.4286], ["O", 0.4164, 0.7156, 0.4566], ["O", 0.7294, 0.9564, 0.6459], ["O", 0.8065, 0.9914, 0.3268], ["Si", 0.8872, 0.5747, 0.2438], ["Si", 0.0081, 0.3384, 0.4082], ["Sc", 0.2155, 0.997, 0.5528], ["O", 0.092, 0.5089, 0.6696], ["Si", 0.8328, 0.9848, 0.7922], ["N", 0.18, 0.7441, 0.8146], ["O", 0.7214, 0.2656, 0.3302], ["O", 0.0379, 0.8417, 0.7655], ["O", 0.0861, 0.3614, 0.5335], ["O", 0.0345, 0.6916, 0.2196], ["O", 0.9157, 0.4704, 0.2771], ["Si", 0.4591, 0.2286, 0.64], ["Sc", 0.3199, 0.9219, 0.7674], ["O", 0.335, 0.6169, 0.2682], ["O", 0.5661, 0.7602, 0.3177], ["O", 0.3866, 0.3998, 0.4819], ["Si", 0.5638, 0.154, 0.3496], ["O", 0.4607, 0.8925, 0.6338], ["Si", 0.0567, 0.1993, 0.5335], ["N", 0.8942, 0.3115, 0.454], ["Si", 0.9159, 0.7563, 0.5941], ["O", 0.1205, 0.8325, 0.4973], ["Si", 0.7339, 0.8592, 0.6926], ["O", 0.0416, 0.7275, 0.3363], ["O", 0.4025, 0.0902, 0.6017], ["Si", 0.8858, 0.3514, 0.3166], ["Si", 0.5563, 0.4683, 0.489], ["O", 0.6049, 0.3495, 0.6186], ["O", 0.2377, 0.5837, 0.753], ["O", 0.593, 0.5981, 0.8191], ["O", 0.8517, 0.8182, 0.6883], ["Si", 0.9617, 0.1346, 0.3281], ["Si", 0.468, 0.9879, 0.5881], ["O", 0.8231, 0.6517, 0.2796], ["Sc", 0.0956, 0.7924, 0.4013], ["O", 0.5954, 0.5731, 0.5348], ["Si", 0.9696, 0.3898, 0.5064], ["O", 0.5634, 0.0012, 0.3437], ["O", 0.3611, 0.0921, 0.4867], ["O", 0.3343, 0.26, 0.6426], ["O", 0.1434, 0.1439, 0.5644], ["O", 0.4306, 0.8373, 0.7848], ["O", 0.3372, 0.6422, 0.3645], ["Si", 0.5664, 0.8295, 0.6341], ["O", 0.333, 0.3673, 0.8166], ["O", 0.7248, 0.3676, 0.7199], ["O", 0.6517, 0.8726, 0.4039], ["O", 0.8077, 0.8557, 0.827], ["N", 0.9808, 0.5743, 0.7481], ["O", 0.5098, 0.3203, 0.7727], ["O", 0.8607, 0.767, 0.3808], ["N", 0.0736, 0.8947, 0.608], ["O", 0.87, 0.6492, 0.8238], ["O", 0.5442, 0.7556, 0.5814], ["O", 0.2707, 0.9686, 0.4083], ["Si", 0.4319, 0.52, 0.8415], ["Si", 0.7765, 0.6194, 0.4141], ["O", 0.6327, 0.0815, 0.5711], ["O", 0.9876, 0.1939, 0.3842], ["O", 0.0595, 0.2437, 0.6594], ["Si", 0.4132, 0.6139, 0.3182], ["O", 0.2018, 0.7796, 0.7051], ["Si", 0.9943, 0.6714, 0.5022], ["Si", 0.8751, 0.6696, 0.3346], ["Si", 0.1372, 0.6117, 0.7171], ["O", 0.6717, 0.8229, 0.4969], ["Si", 0.5823, 0.8514, 0.4564], ["O", 0.7323, 0.6706, 0.8984], ["Sc", 0.134, 0.1265, 0.6419], ["N", 0.5411, 0.188, 0.4092], ["N", 0.1898, 0.4302, 0.4279], ["O", 0.7401, 0.9313, 0.7436], ["O", 0.8908, 0.12, 0.5534], ["Si", 0.283, 0.6131, 0.419], ["Si", 0.6969, 0.1665, 0.8171], ["O", 0.4415, 0.1697, 0.3213], ["O", 0.5786, 0.1243, 0.7719], ["O", 0.3535, 0.8957, 0.5471], ["O", 0.3512, 0.6092, 0.839], ["Si", 0.1112, 0.0183, 0.7625], ["Si", 0.3737, 0.1289, 0.4287], ["Si", 0.6532, 0.7367, 0.5471], ["O", 0.9266, 0.3091, 0.7258], ["Si", 0.2985, 0.6877, 0.8013], ["N", 0.8546, 0.292, 0.6289], ["Si", 0.8028, 0.188, 0.5802], ["O", 0.9073, 0.6459, 0.4508], ["O", 0.3008, 0.2299, 0.4111], ["Si", 0.9854, 0.3333, 0.6699], ["Si", 0.2451, 0.3155, 0.4496], ["Si", 0.7528, 0.6929, 0.8397], ["O", 0.7728, 0.5258, 0.3676], ["O", 0.771, 0.4814, 0.204], ["O", 0.9401, 0.2485, 0.2955], ["O", 0.5668, 0.7359, 0.6798], ["O", 0.8848, 0.6381, 0.6366], ["O", 0.0468, 0.5599, 0.5086], ["O", 0.9845, 0.4258, 0.3646], ["O", 0.449, 0.4861, 0.8983], ["O", 0.7832, 0.0834, 0.8183], ["Sc", 0.6641, 0.2193, 0.4694], ["Si", 0.0174, 0.6973, 0.7941], ["Sc", 0.0273, 0.808, 0.6846], ["O", 0.1296, 0.0229, 0.7033], ["O", 0.5575, 0.9821, 0.4702], ["O", 0.109, 0.1891, 0.4779], ["Sc", 0.801, 0.4434, 0.6074], ["O", 0.4054, 0.4634, 0.3247], ["O", 0.4352, 0.2342, 0.865], ["Si", 0.5724, 0.2469, 0.7386], ["O", 0.6193, 0.3657, 0.4935], ["N", 0.2658, 0.0846, 0.7901], ["O", 0.8954, 0.6438, 0.5485], ["O", 0.8228, 0.3212, 0.5409], ["O", 0.4782, 0.165, 0.6918], ["Sc", 0.3231, 0.2572, 0.3313], ["H", 0.252, 0.5301, 0.2599], ["H", 0.093, 0.0578, 0.2859], ["H", 0.726, 0.521, 0.1847], ["H", 0.1147, 0.727, 0.241], ["H", 0.4493, 0.3107, 0.8865], ["H", 0.5416, 0.5514, 0.9112], ["H", 0.8026, 0.7397, 0.9196], ["H", 0.554, 0.1769, 0.8718]]}, "structure_after_r2scan": {"lattice_angstrom": [[10.97, 0.0, 0.0], [-5.485, 9.5, 0.0], [0.0, 0.0, 27.598]], "sites_fractional": [["W", 0.1328, 0.6666, 0.0503], ["S", 0.7995, 0.3329, 0.9932], ["S", 0.7997, 0.333, 0.1071], ["W", 0.2994, 0.9997, 0.0506], ["S", 0.9662, 0.6666, 0.9933], ["S", 0.9657, 0.6657, 0.1069], ["W", 0.1322, 0.1661, 0.0509], ["S", 0.8, 0.8349, 0.9946], ["S", 0.7995, 0.8333, 0.1075], ["W", 0.2995, 0.4999, 0.0505], ["S", 0.9662, 0.1664, 0.9938], ["S", 0.9659, 0.1673, 0.1077], ["W", 0.4662, 0.8335, 0.0506], ["S", 0.1332, 0.5, 0.9935], ["S", 0.1327, 0.5001, 0.1073], ["W", 0.4647, 0.3319, 0.0508], ["S", 0.1328, 0.0, 0.9938], ["S", 0.1328, 0.9993, 0.1077], ["W", 0.6322, 0.6668, 0.0506], ["S", 0.298, 0.3318, 0.994], ["S", 0.2988, 0.3332, 0.1077], ["W", 0.7994, 0.001, 0.0509], ["S", 0.466, 0.6672, 0.9937], ["S", 0.4659, 0.6666, 0.1075], ["W", 0.6328, 0.1666, 0.0503], ["S", 0.2998, 0.8335, 0.9936], ["S", 0.299, 0.8328, 0.1074], ["W", 0.7997, 0.4995, 0.0502], ["S", 0.4657, 0.1664, 0.9936], ["S", 0.4662, 0.166, 0.1075], ["W", 0.9666, 0.8331, 0.0507], ["S", 0.6313, 0.4982, 0.9943], ["S", 0.6325, 0.5001, 0.1069], ["W", 0.9662, 0.3333, 0.0503], ["S", 0.6328, 1.0, 0.9936], ["S", 0.6324, 0.0004, 0.1076], ["O", 0.0008, 0.0627, 0.779], ["Si", 0.3834, 0.2489, 0.809], ["O", 0.8166, 0.3361, 0.805], ["O", 0.6409, 0.5725, 0.4418], ["Sc", 0.3462, 0.8839, 0.4743], ["O", 0.8065, 0.7978, 0.5771], ["Si", 0.8688, 0.3986, 0.7509], ["Si", 0.6566, 0.9118, 0.3474], ["N", 0.1182, 0.1307, 0.3124], ["O", 0.6282, 0.1467, 0.8684], ["O", 0.206, 0.6983, 0.4288], ["O", 0.4283, 0.715, 0.4555], ["O", 0.7365, 0.9497, 0.6481], ["O", 0.8166, 0.9963, 0.3267], ["Si", 0.8839, 0.5716, 0.2438], ["Si", 0.0177, 0.3415, 0.4081], ["Sc", 0.2235, 0.9971, 0.5527], ["O", 0.0919, 0.508, 0.6686], ["Si", 0.8345, 0.9829, 0.7933], ["N", 0.1804, 0.7377, 0.815], ["O", 0.7317, 0.2618, 0.3329], ["O", 0.0508, 0.8435, 0.7658], ["O", 0.0942, 0.362, 0.5339], ["O", 0.0285, 0.6873, 0.2181], ["O", 0.914, 0.4698, 0.2781], ["Si", 0.4652, 0.2262, 0.6392], ["Sc", 0.3125, 0.9167, 0.7677], ["O", 0.3539, 0.621, 0.2676], ["O", 0.5789, 0.7603, 0.3196], ["O", 0.3948, 0.3994, 0.482], ["Si", 0.5722, 0.1521, 0.3507], ["O", 0.4699, 0.8938, 0.6339], ["Si", 0.0647, 0.1999, 0.5331], ["N", 0.9034, 0.3122, 0.4542], ["Si", 0.9236, 0.7559, 0.5932], ["O", 0.1282, 0.8332, 0.4972], ["Si", 0.7327, 0.8496, 0.6954], ["O", 0.047, 0.7274, 0.3357], ["O", 0.4107, 0.0885, 0.6007], ["Si", 0.8942, 0.3533, 0.3173], ["Si", 0.5644, 0.4686, 0.4897], ["O", 0.6109, 0.3474, 0.6174], ["O", 0.2391, 0.5817, 0.7523], ["O", 0.5981, 0.5998, 0.8189], ["O", 0.8478, 0.8043, 0.6931], ["Si", 0.9722, 0.1387, 0.3277], ["Si", 0.4759, 0.986, 0.5875], ["O", 0.8245, 0.6519, 0.2801], ["Sc", 0.1036, 0.7923, 0.4005], ["O", 0.6019, 0.5733, 0.5354], ["Si", 0.9778, 0.3905, 0.5068], ["O", 0.5704, 0.9986, 0.3451], ["O", 0.3678, 0.0925, 0.4868], ["O", 0.3389, 0.2554, 0.6413], ["O", 0.1513, 0.1442, 0.5635], ["O", 0.4288, 0.8374, 0.7833], ["O", 0.3448, 0.6437, 0.3636], ["Si", 0.5728, 0.8272, 0.6352], ["O", 0.3391, 0.3698, 0.8146], ["O", 0.7308, 0.3654, 0.7184], ["O", 0.6669, 0.877, 0.4048], ["O", 0.8126, 0.8575, 0.8295], ["N", 0.9836, 0.5748, 0.7469], ["O", 0.5155, 0.3201, 0.7707], ["O", 0.8663, 0.7652, 0.3809], ["N", 0.0808, 0.8944, 0.6075], ["O", 0.8725, 0.6501, 0.8226], ["O", 0.5519, 0.7556, 0.582], ["O", 0.2778, 0.9697, 0.4083], ["Si", 0.4366, 0.5206, 0.8409], ["Si", 0.7841, 0.618, 0.4142], ["O", 0.6402, 0.0793, 0.57], ["O", 0.998, 0.1976, 0.3839], ["O", 0.068, 0.2465, 0.6583], ["Si", 0.4252, 0.6155, 0.3186], ["O", 0.2046, 0.7786, 0.7043], ["Si", 0.0023, 0.6719, 0.5018], ["Si", 0.8801, 0.6682, 0.3345], ["Si", 0.1401, 0.611, 0.7163], ["O", 0.6809, 0.824, 0.4975], ["Si", 0.5927, 0.8526, 0.4565], ["O", 0.7386, 0.6681, 0.8988], ["Sc", 0.1381, 0.1249, 0.6411], ["N", 0.5479, 0.1867, 0.41], ["N", 0.1995, 0.4326, 0.4279], ["O", 0.7362, 0.9228, 0.746], ["O", 0.8981, 0.12, 0.5525], ["Si", 0.2933, 0.6151, 0.4184], ["Si", 0.704, 0.1697, 0.8171], ["O", 0.4511, 0.1693, 0.3221], ["O", 0.5882, 0.1264, 0.7715], ["O", 0.362, 0.8939, 0.5464], ["O", 0.3571, 0.6106, 0.8381], ["Si", 0.1141, 0.0189, 0.7617], ["Si", 0.3807, 0.1297, 0.4289], ["Si", 0.6605, 0.7371, 0.5476], ["O", 0.9335, 0.309, 0.7259], ["Si", 0.301, 0.6858, 0.8007], ["N", 0.8582, 0.2873, 0.629], ["Si", 0.8096, 0.187, 0.5796], ["O", 0.9165, 0.6444, 0.4501], ["O", 0.3087, 0.2309, 0.4108], ["Si", 0.9902, 0.332, 0.6698], ["Si", 0.2537, 0.3173, 0.4494], ["Si", 0.7568, 0.6934, 0.8403], ["O", 0.7795, 0.524, 0.3677], ["O", 0.7647, 0.4747, 0.2057], ["O", 0.952, 0.254, 0.2955], ["O", 0.5661, 0.7301, 0.6808], ["O", 0.8908, 0.6384, 0.6359], ["O", 0.0549, 0.5605, 0.5086], ["O", 0.9943, 0.4301, 0.3649], ["O", 0.4513, 0.4847, 0.8975], ["O", 0.7907, 0.0869, 0.8187], ["Sc", 0.6723, 0.2199, 0.4698], ["Si", 0.0199, 0.6944, 0.7942], ["Sc", 0.027, 0.8029, 0.6856], ["O", 0.1265, 0.0191, 0.7024], ["O", 0.5657, 0.9821, 0.4701], ["O", 0.1169, 0.1908, 0.4773], ["Sc", 0.8079, 0.4418, 0.6085], ["O", 0.4154, 0.4643, 0.3263], ["O", 0.4429, 0.2366, 0.8628], ["Si", 0.5783, 0.245, 0.7376], ["O", 0.6273, 0.3658, 0.4942], ["N", 0.2697, 0.0876, 0.7886], ["O", 0.9011, 0.6441, 0.5475], ["O", 0.8308, 0.3217, 0.5411], ["O", 0.4844, 0.1627, 0.6907], ["Sc", 0.3328, 0.2574, 0.3306], ["H", 0.2752, 0.5351, 0.2561], ["H", 0.1024, 0.06, 0.2857], ["H", 0.7237, 0.5103, 0.1828], ["H", 0.1099, 0.7343, 0.2387], ["H", 0.4531, 0.3093, 0.8853], ["H", 0.544, 0.5486, 0.9109], ["H", 0.7961, 0.7468, 0.9197], ["H", 0.5592, 0.1786, 0.8712]]}, "definitions": "The barrier for holes is the channel's valence edge less the insulator's, and that for electrons is the insulator's conduction edge less the channel's. By our own rule, the glass's valence edge passes over one filled level for every 20 anions, which in oxides usually puts it 0.2 to 0.7 eV under the highest, and with nitrogen can put it further. Its conduction edge passes over up to as many empty levels that are spread over fewer than ten atoms.", "run_times": ["r²SCAN and HSE06 on the channel in our DFT code, 2 runs (3 to 12 atoms): 22 to 28 s each on 16 vCPUs (AMD EPYC, Intel Xeon).", "melt, quench and vibrations of the glass with PET-MAD, 6 runs (115 atoms): 2,435 to 3,350 s each on 4 vCPUs (AMD EPYC).", "r²SCAN relaxation of the glass in our DFT code, 6 runs (115 atoms): 192 to 335 s each on 16 vCPUs (AMD EPYC, Intel Xeon).", "levels of the glass in our DFT code, once with HSE06 and twice with dielectric-dependent PBE0, 6 runs (115 atoms): 290 to 438 s each on 16 vCPUs (AMD EPYC, Intel Xeon).", "melt and quench of the film with PET-MAD, 16 runs (138 atoms): 1,640 to 3,839 s each on 4 vCPUs (AMD EPYC).", "relaxation of the sheet on the film with PET-MAD and D3, 16 runs (174 atoms): 450 to 1,031 s each on 4 vCPUs (AMD EPYC).", "r²SCAN+rVV10 relaxation of the stack in our DFT code, 16 runs (174 atoms): 57 to 226 s each on 16 vCPUs (AMD EPYC, Intel Xeon)."]}